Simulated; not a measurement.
{"title": "Selective deposition: SiH₂(NEt₂)₂ [bis(diethylamino)silane] on a layer of the inhibitor aniline on bare Mo(110)", "layer": {"each_molecule_binds_by": "aniline → C₆H₆N* + ½ H₂", "molecules_in_the_full_cell": 4, "molecules_per_nm2": 2.6, "note": "The layer is taken as given here, whether or not it would form and last at a process's temperature."}, "notation": "A star marks what is bound to the surface, and an inhibitor's group is written as its formula in square brackets.", "series": [{"series": "Selective deposition: SiH₂(NEt₂)₂ [bis(diethylamino)silane] on a layer of aniline on each surface", "what_changes": "the surface"}, {"series": "Selective deposition: each precursor on a layer of aniline on bare Mo(110)", "what_changes": "the precursor"}, {"series": "Selective deposition: SiH₂(NEt₂)₂ [bis(diethylamino)silane] on a layer of each inhibitor on bare Mo(110)", "what_changes": "the inhibitor"}], "method": {"slab": "The slab was cut from the bulk crystal, with 4 atomic layers. The lowest 2 are held at the bulk's places. Its pattern was then repeated in a wider cell. Learned potentials proposed the layer's packing. For this record DFT relaxed all but the 44 held atoms of the slab's 140 (Mo₈₈C₂₄H₂₄N₄), in a periodic cell of 12.96 by 13.34 Å at 117° (1.54 nm²) that is 30 Å high. Those atoms and that height are the full layer's.", "dft": "Plane-wave PAW DFT, with a cutoff of 510 eV (around which the plane waves fade out), a 2×2 mesh of k-points shifted from Γ by 0.5 and 0.5 of a step, Gaussian smearing of 0.2 eV and a dipole correction. Each gas is one molecule in a box, at the same cutoff. Structures were converged on r²SCAN+rVV10's own forces, to 0.05 eV/Å, or at worst 0.1, unless a doubt says otherwise, by our optimiser, in which a learned potential only chooses the next point. Each energy is then a single point with a search for lower electronic states, magnetic ones included. The values in optB88-vdW and rev-vdW-DF2 are such single points on r²SCAN+rVV10's structures, and not those methods' own minima or saddles.", "search": "The structures were proposed by the potential PET-MAD (PET-MAD-S 1.6, learned from r²SCAN without spin), with D3(BJ) added. For binding, the whole precursor was dropped on the layer from up to 32 starts, and the lowest were briefly annealed with the layer. A reaction's own start counts as bound too, unless the potential's way in to it has a hump that would hinder it. A lower start behind such a hump is noted, or listed as a reaction if it binds by over 1.8 eV. Each search's energies count from the lowest, in DFT, of a few forms of the layer alone, among them any lower one that it had itself made. These reactions were searched, unless a note says otherwise: the sort that is fastest on the clean face and up to two others, at the roomiest places that the layer leaves, and the likeliest of a few sorts of attack on the inhibitor. For each, the precursor was lowered into the layer from up to 32 starts, held with its bonds half made, and annealed. The lowest structures were climbed to saddles, or scanned along those bonds. Where the top was low, the precursor was also drawn back out by stages, to look for a higher point on its way in. DFT then converged the best path's top and its products, but didn't follow the path between them. A saddle has a negative curvature in DFT along the reacting bonds, and may have soft unstable motions besides. Where none was reached, the top is a structure that springs held, without the springs' energy, which can lie above or below the true saddle. Where the way in has a top too, the values are for the one whose free energy at 500 K is estimated to be higher, and each rate takes whichever is higher by its own method and temperature. A second learned potential also annealed some of the best structures, and its structure is used where DFT found that clearly lower. A lower pose or path, or another reaction altogether, may exist.", "states": "All of these are r²SCAN+rVV10's, unless a key names another method. An atom's number is its place in the cell, and a bonded neighbour is any atom within about 1.3 times the sum of the covalent radii, which at a saddle can be a mere contact. Energies count from the surface before the step, with any arriving gas far away. Atoms' moments are Hirshfeld's. The dipole is the whole cell's, and is positive where its positive end is on top. The room above a site is the mean distance to the inhibitors' nearest heavy atom from points 1.5, 3 and 4.5 Å above it, each counted up to 6 Å. Positions are those of the precursor and the atoms that hold it, with the vacuum along +z.", "rates": "Rates are by transition-state theory, from each named method's energies on r²SCAN+rVV10's structures, with a value for each temperature. The spread is the range of the methods' logarithms. rev-vdW-DF2 and optB88-vdW are close kin, so their agreement shows little. Gases are ideal, with their translation, rigid rotation, symmetry number and spin. Estimated vibrations come from a rule of ours, which turns a gas's rigid motions into soft vibrations and is fitted to calculated ones, so their prefactors are only typical ones. On 919 calculated states, most of them outside that fit, it misses the free energy's thermal part by 12% on average (about 13-fold in a rate at 280 °C), and by far more with bulky ligands, so it's shifted to match a like calculated state where there is one. For a bulky precursor that is bonded or reacting on an insulator's layer, that shift instead comes from fits of ours to how tightly its structure is held, made on about 4,000 calculated states. With each face left out in turn, they miss those states' thermal part by 5% on average (about threefold in a rate at 250 °C). They're less sure in the most crowded states, and at a top that is no saddle. On a conductor's layer the same fits are used, and are less sure, since they were made on insulators. They're corrected there by half of their mean miss on the clean face, for that precursor or else for others. Every site is taken to cover 0.2 nm², to match the calculated one, to ignore its neighbours and to trap each molecule that strikes it while it's empty. Desorption follows from that by detailed balance. “At once” marks a constant over kT/h, about 10¹³ s⁻¹, where this theory fails and no spread is given. A reaction's rate is how fast an unreacted site is converted for good, if that were its only reaction. A product can fall back until its by-product leaves, or until a further step uses it up, which is assumed to take a second. Only the time that a site spends unreacted is counted, so a rate can exceed that step's. An H atom that splits off an arriving molecule on a metal is assumed not to return. The rate includes the wait for a molecule, so it can't exceed the collisions, and methods that all reach that limit may still differ on the barrier. Tunnelling, other conformers and a weakly bound molecule's free gliding are left out, so the spread isn't the whole error. These are single steps on an ideal face, and not rates of growth."}, "known_errors": ["This method's transition states missed our check against measurements: r²SCAN+rVV10 put 18 of 19, mostly of small molecules on silicon and metals, lower against the gas than experiments do, and was off by 0.38 eV on average (76% of their mean size, or 3.7 decades in a rate at 250 °C), and rev-vdW-DF2 by 0.30 eV (59%). A second check judged r²SCAN+rVV10's mean errors by pass marks that we fixed beforehand. Its measurements are mostly of small molecules, and its desorptions mostly of weakly bound ones, near 200 K. The 55 free-energy barriers to desorption from metals were 22% off, mostly too high, which passes, but is no better than guessing one value for all (rev-vdW-DF2 was 30% off, mostly too low, and misses). Without Au and Ag r²SCAN+rVV10's error is 32%, which would miss. The 31 on bare oxides and graphite were 18% off, which passes (rev-vdW-DF2 was 29% off, and misses). The 20 prefactors of desorption were 1.5 decades off, mostly too high, which only just passes, but is no better than guessing one value for all. The 16 free-energy barriers to a first reaction on metals were 26% off, mostly too low, which misses (rev-vdW-DF2 was 26% off, mostly too low, and misses). The 14 free-energy barriers to a layer's decomposition on metals were 51% off, mostly too high, which misses, and is no better than guessing one value for all (rev-vdW-DF2 was 50% off, and misses). The worst was four times too high, in a perfect layer that left its fragments no free site, and 3 more layers gave no value. The 10 chances that a precursor reacts at a collision were 4.2 decades off, too high in 8, which misses, and is no better than guessing one value for all (rev-vdW-DF2 was 4.0 decades off, too high in 8, and misses). About half of those references are our estimates from the dose that saturates a face, whereas the calculation is for its best site. The 12 chances that H₂ or CH₄ reacts at a collision with a metal were 1.6 decades off, too high in 12, which passes (rev-vdW-DF2 was 1.0 decades off, too high in 10, and passes). The 43 full layers' densities were 27% off, which misses. On metals the outcome was right for 42 of 43 molecules that react on heating, and 18 of 27 that leave whole, which misses. Another 5 of its slowest cases hadn't ended. No rate was checked for a precursor of Mo, Ru or Hf, on a native oxide, or for any precursor on a layer.", "The layer is one packing in a small periodic cell, on an ideal slab, and a missing molecule repeats in every cell. A real layer has a range of gaps, and boundaries and dirt, and can spread aside to make room. A co-reactant can also change it, as by hydrolysing a silane's remaining ligands. So these numbers don't say whether a real film grows. No barrier in a layer has been checked against a measurement.", "Forty cases on layers were searched again, from another seed and with twice the effort. In r²SCAN+rVV10, 76 bound states moved by 0.06 eV on average (5% of the binding), and three were lower by 0.2 to 0.9 eV. 126 reactions' tops moved by 0.15 eV (13% of their mean distance from the gas's level): 12 were lower by 0.2 to 1.3 eV, and 14 higher by 0.2 to 1.0. So the fastest rate at 250 °C moved over a hundredfold on 17 of 75 faces. Both searches share their potentials and their rules for sites, and can miss the same path.", "Outside the rates, energies are electronic ones, extrapolated to no smearing, with no zero-point, thermal or entropy terms and no spin–orbit coupling. They hold for this slab and coverage, and the slab's size wasn't varied for this case.", "These are calculated steps on ideal slabs, and no forecast of whether or where a film grows, even where the methods agree. A rule that we built on such steps called 22 of 50 published cases of selective deposition rightly (44%), where always saying “no selectivity” gets 25."], "on_the_full_layer": {"the_layer_alone": {"room_above_the_roomiest_site_Å": 2.8, "work_function_eV": 3.11, "dipole_e_Å": 1.47}, "binding": {"value": {"quantity": "adsorption energy of the whole precursor, which is negative where it binds", "eV": {"r²SCAN+rVV10": -0.78, "optB88-vdW": -0.92, "rev-vdW-DF2": -0.68}, "agreement": "The slab's 3 methods with dispersion agree on the sign, and span 0.24 eV, or 31% of r²SCAN+rVV10's value."}, "held_by": "no bond or hydrogen bond, going by distances", "shortest_distances_Å": {"its H to an inhibitor's H": 2.25}, "height_of_its_Si_above_the_undisturbed_layer's_highest_heavy_atom_Å": 3.4, "bader_charge_of_the_bound_molecule_e": -0.01}, "reactions": [{"sort": "scission of its Si–H bond", "equation": "SiH₂(NEt₂)₂ → SiH(NEt₂)₂* + H*", "outcome": "DFT converged a saddle, which in the learned potential leads from the whole precursor to the products. On the way in between the inhibitors, the potential found no hump that lay above both its own top of the reaction and a level 1.1 eV under the gas.", "doubts": ["Some of these results are doubtful; see the notes after them."], "values": [{"quantity": "energy of the saddle, from the layer and the gas apart", "eV": {"r²SCAN+rVV10": 0.99, "optB88-vdW": 0.88, "rev-vdW-DF2": 1.02}, "agreement": "The slab's 3 methods with dispersion agree on the sign, and span 0.14 eV, or 14% of r²SCAN+rVV10's value."}, {"quantity": "barrier, from the bound precursor to the saddle", "eV": {"r²SCAN+rVV10": 1.77, "optB88-vdW": 1.8, "rev-vdW-DF2": 1.7}, "agreement": "The slab's 3 methods with dispersion span 0.10 eV, or 6% of r²SCAN+rVV10's value."}, {"quantity": "reaction energy with all the products on the surface, from the layer and the gas apart", "eV": {"r²SCAN+rVV10": 0.6, "optB88-vdW": 0.51, "rev-vdW-DF2": 0.74}, "agreement": "The slab's 3 methods with dispersion agree on the sign, and span 0.23 eV, or 38% of r²SCAN+rVV10's value."}], "states": [{"state": "the reaction's top", "energy_eV": 0.99, "lengths_Å": {"Si141–H142": 2.25, "H142–Mo67": 2.27}, "height_of_its_Si_above_the_undisturbed_layer's_highest_heavy_atom_Å": 1.7, "bonded_neighbours_Å": {"Mo67": "N102 2.19, 10 Mo at 2.63 to 3.24", "Si141": "H143 1.50, N161 1.73, N146 1.75", "H142": "Mo87 2.12"}, "bader_charges_e": {"Mo67": 0.41, "Si141": 2.27, "H142": -0.33}, "work_function_eV": 3.03, "dipole_e_Å": 1.53}, {"state": "the products on the surface", "energy_eV": 0.6, "lengths_Å": {"Si141–H142": 5.07, "H142–Mo67": 1.85}, "height_of_its_Si_above_the_undisturbed_layer's_highest_heavy_atom_Å": 3.4, "bonded_neighbours_Å": {"Mo67": "H142 1.85, N102 2.18, 10 Mo at 2.71 to 3.18", "Si141": "H143 1.50, N146 1.73, N161 1.74", "H142": "Mo87 1.84, Mo67 1.85"}, "bader_charges_e": {"Mo67": 0.48, "Si141": 2.24, "H142": -0.43}, "moments_muB": {"cell": 0.98, "Mo67": 0.0, "Si141": 0.54, "H142": 0.0}, "work_function_eV": 3.08, "dipole_e_Å": 1.49}], "notes_on_the_results": {"doubts": ["Its product has a SiC₈H₂₁N₂ with no bond to the face or the layer. Whether that would stay wasn't calculated."]}}, {"sort": "scission of one of its C–H bonds", "equation": "SiH₂(NEt₂)₂ → C₈H₂₁N₂Si* + H*, by C–H scission", "outcome": "DFT converged a saddle, which in the learned potential leads from the whole precursor to the products. On the way in between the inhibitors, the potential found no hump that lay above both its own top of the reaction and a level 1.1 eV under the gas.", "values": [{"quantity": "energy of the saddle, from the layer and the gas apart", "eV": {"r²SCAN+rVV10": 1.9, "optB88-vdW": 1.92, "rev-vdW-DF2": 2.02}, "agreement": "The slab's 3 methods with dispersion agree on the sign, and span 0.12 eV, or 6% of r²SCAN+rVV10's value."}, {"quantity": "barrier, from the bound precursor to the saddle", "eV": {"r²SCAN+rVV10": 2.68, "optB88-vdW": 2.84, "rev-vdW-DF2": 2.7}, "agreement": "The slab's 3 methods with dispersion span 0.16 eV, or 6% of r²SCAN+rVV10's value."}, {"quantity": "that top less the same reaction's on the clean face, each from its own reactants apart, in its own cell and at its own best site, which needn't be the same one", "eV": {"r²SCAN+rVV10": 4.85, "optB88-vdW": 4.35, "rev-vdW-DF2": 4.6}, "agreement": "The slab's 3 methods with dispersion agree on the sign, and span 0.50 eV, or 10% of r²SCAN+rVV10's value."}, {"quantity": "reaction energy with all the products on the surface, from the layer and the gas apart", "eV": {"r²SCAN+rVV10": 1.6, "optB88-vdW": 1.64, "rev-vdW-DF2": 1.77}, "agreement": "The slab's 3 methods with dispersion agree on the sign, and span 0.17 eV, or 11% of r²SCAN+rVV10's value."}], "states": [{"state": "the reaction's top", "energy_eV": 1.9, "lengths_Å": {"C144–H149": 1.68, "H149–Mo67": 2.08, "C144–Mo87": 2.51}, "height_of_its_Si_above_the_undisturbed_layer's_highest_heavy_atom_Å": 3.4, "bonded_neighbours_Å": {"Mo67": "H149 2.08, N102 2.18, 10 Mo at 2.68 to 3.20", "Mo87": "H149 1.80, C144 2.51, 10 Mo at 2.65 to 3.23", "C144": "H151 1.07, H150 1.09, C145 1.54, Mo87 2.51", "H149": "Mo87 1.80, Mo67 2.08"}, "bader_charges_e": {"Mo67": 0.42, "Mo87": 0.3, "C144": -0.22, "H149": -0.2}, "work_function_eV": 3.14, "dipole_e_Å": 1.44}, {"state": "the products on the surface", "energy_eV": 1.6, "lengths_Å": {"C144–H149": 2.4, "H149–Mo67": 1.87, "C144–Mo87": 2.42}, "height_of_its_Si_above_the_undisturbed_layer's_highest_heavy_atom_Å": 3.3, "bonded_neighbours_Å": {"Mo67": "H149 1.87, N102 2.18, 10 Mo at 2.61 to 3.14", "Mo87": "H149 1.84, C144 2.42, 10 Mo at 2.66 to 3.31", "C144": "H151 1.08, H150 1.09, C145 1.55, Mo87 2.42", "H149": "Mo87 1.84, Mo67 1.87, Mo69 1.95"}, "bader_charges_e": {"Mo67": 0.43, "Mo87": 0.44, "C144": -0.28, "H149": -0.41}, "work_function_eV": 3.24, "dipole_e_Å": 1.35}]}, {"sort": "an attack at the inhibitor's own N–H", "equation": "[C₆H₅N]H* + SiH₂(NEt₂)₂ → [C₆H₅N]SiH₂(NEt₂)* + HNEt₂", "outcome": "DFT converged a saddle. On the way in between the inhibitors, the potential found no hump that lay above both its own top of the reaction and a level 1.1 eV under the gas.", "doubts": ["Some of these results are doubtful; see the notes after them."], "values": [{"quantity": "energy of the saddle, from the layer and the gas apart", "eV": {"r²SCAN+rVV10": 0.89, "optB88-vdW": 0.7, "rev-vdW-DF2": 0.92}, "agreement": "The slab's 3 methods with dispersion agree on the sign, and span 0.22 eV, or 25% of r²SCAN+rVV10's value."}, {"quantity": "barrier, from the bound precursor to the saddle", "eV": {"r²SCAN+rVV10": 1.68, "optB88-vdW": 1.62, "rev-vdW-DF2": 1.6}, "agreement": "The slab's 3 methods with dispersion span 0.08 eV, or 5% of r²SCAN+rVV10's value."}, {"quantity": "reaction energy with all the products on the surface, from the layer and the gas apart", "eV": {"r²SCAN+rVV10": -0.28, "optB88-vdW": -0.41, "rev-vdW-DF2": -0.14}, "agreement": "The slab's 3 methods with dispersion agree on the sign, and span 0.27 eV, or 96% of r²SCAN+rVV10's value."}, {"quantity": "reaction energy with its last product in the gas, from the layer and the gas apart", "eV": {"r²SCAN+rVV10": 0.01, "optB88-vdW": 0.0, "rev-vdW-DF2": 0.1}, "agreement": "The slab's 3 methods with dispersion span 0.10 eV."}], "states": [{"state": "the reaction's top", "energy_eV": 0.89, "lengths_Å": {"H96–N146": 1.05, "Si141–N89": 2.7, "N89–H96": 1.94, "Si141–N146": 1.89}, "height_of_its_Si_above_the_undisturbed_layer's_highest_heavy_atom_Å": 2.3, "bonded_neighbours_Å": {"N89": "C90 1.39, Mo72 1.99", "H96": "N146 1.05", "Si141": "H142 1.46, H143 1.47, N161 1.71, N146 1.89", "N146": "H96 1.05, C145 1.49, C147 1.50, Si141 1.89"}, "bader_charges_e": {"N89": -1.25, "H96": 0.46, "Si141": 2.94, "N146": -1.35}, "work_function_eV": 1.93, "dipole_e_Å": 2.47}, {"state": "the products on the surface", "energy_eV": -0.28, "lengths_Å": {"H96–N146": 1.01, "Si141–N89": 1.74, "N89–H96": 6.99, "Si141–N146": 6.69}, "height_of_its_Si_above_the_undisturbed_layer's_highest_heavy_atom_Å": 1.6, "bonded_neighbours_Å": {"N89": "C90 1.42, Si141 1.74, Mo72 2.13", "H96": "N146 1.01", "Si141": "H142 1.49, H143 1.49, N89 1.74, N161 1.74", "N146": "H96 1.01, C145 1.46, C147 1.46"}, "bader_charges_e": {"N89": -1.64, "H96": 0.35, "Si141": 2.99, "N146": -1.04}, "work_function_eV": 3.26, "dipole_e_Å": 1.34}, {"state": "the surface without what leaves", "energy_eV": 0.01, "lengths_Å": {"Si141–N89": 1.74}, "height_of_its_Si_above_the_undisturbed_layer's_highest_heavy_atom_Å": 1.6, "bonded_neighbours_Å": {"N89": "C90 1.43, Si141 1.74, Mo72 2.11", "Si141": "H142 1.47, H143 1.49, N161 1.72, N89 1.74"}, "bader_charges_e": {"N89": -1.63, "Si141": 3.0}, "work_function_eV": 3.16, "dipole_e_Å": 1.42}], "positions_Å": {"the reaction's top": "Mo72 1.64 10.75 12.89; N89 1.93 10.39 14.83; C90 2.37 9.08 14.72; H96 2.47 11.42 16.38; Si141 0.66 10.43 17.20; H142 -0.13 11.32 16.36; H143 1.17 9.06 17.04; C144 1.92 12.79 19.47; C145 2.12 12.77 17.97; N146 2.26 11.39 17.41; C147 3.34 10.56 18.04; C148 4.69 11.25 18.08; H149 1.07 12.17 19.77; H150 2.80 12.44 20.01; H151 1.72 13.82 19.79; H152 1.28 13.23 17.45; H153 3.01 13.34 17.69; H154 3.00 10.29 19.04; H155 3.40 9.65 17.44; H156 4.71 12.10 18.77; H157 4.99 11.60 17.10; H158 5.44 10.54 18.42; C159 -2.77 10.80 18.49; C160 -1.38 11.31 18.84; N161 -0.31 10.34 18.62; C162 -0.27 9.19 19.52; C163 -0.89 7.92 18.95; H164 -2.79 10.43 17.46; H165 -3.51 11.60 18.59; H166 -3.07 9.98 19.15; H167 -1.16 12.20 18.24; H168 -1.35 11.64 19.89; H169 0.77 8.98 19.80; H170 -0.78 9.47 20.45; H171 -1.93 8.08 18.64; H172 -0.34 7.58 18.08; H173 -0.88 7.12 19.70"}, "notes_on_the_results": {"doubts": ["Its saddle wasn't followed down to the reactants and the products."]}}], "rates": {"celsius": [150, 250, 350], "gas_pressure_Pa": 10, "log10_collisions_with_a_site_per_second": [4.3, 4.2, 4.2], "the_whole_molecule": {"vibrations": "estimated", "entropy_of_adsorption_J_per_mol_K_at_250_C_and_1_bar": -208, "desorption": {"log10_prefactor_per_second_at_250_C": 18.9, "arrhenius_activation_energy_eV_at_250_C": {"r²SCAN+rVV10": 0.67, "optB88-vdW": 0.81}, "log10_rate_constant_per_second": {"r²SCAN+rVV10": [10.9, 12.5, "at once"], "rev-vdW-DF2": [12.1, "at once", "at once"], "optB88-vdW": [9.3, 11.1, 12.4], "spread": [2.8, null, null]}}, "log10_share_of_sites_taken_if_it_did_not_react": {"r²SCAN+rVV10": [-6.6, -8.2, -9.3], "rev-vdW-DF2": [-7.9, -9.2, -10.1], "optB88-vdW": [-5.0, -6.9, -8.2], "spread": [2.9, 2.3, 1.9]}}, "reactions": [{"equation": "SiH₂(NEt₂)₂ → SiH(NEt₂)₂* + H*", "note": "By r²SCAN+rVV10 at 150 °C its H could return within a second, so its rate holds only if that H is carried off.", "vibrations": "estimated", "over_its_transition_state_from_the_bound_molecule": {"log10_prefactor_per_second_at_250_C": 11.4, "arrhenius_activation_energy_eV_at_250_C": {"r²SCAN+rVV10": 1.71, "rev-vdW-DF2": 1.63, "optB88-vdW": 1.73}, "log10_rate_constant_per_second": {"r²SCAN+rVV10": [-8.9, -5.0, -2.4], "rev-vdW-DF2": [-8.0, -4.3, -1.8], "optB88-vdW": [-9.1, -5.2, -2.5], "spread": [1.1, 0.9, 0.7]}}, "log10_reverse_rate_constant_per_second": {"r²SCAN+rVV10": [7.8, 8.7, 9.3], "rev-vdW-DF2": [9.2, 9.8, 10.2], "optB88-vdW": [8.2, 9.0, 9.5], "spread": [1.4, 1.1, 0.9]}, "log10_chance_that_a_colliding_molecule_reacts_before_it_leaves": {"r²SCAN+rVV10": [-19.8, -17.5, -15.8], "rev-vdW-DF2": [-20.1, -17.7, -16.1], "optB88-vdW": [-18.4, -16.4, -14.9], "spread": [1.7, 1.3, 1.2]}, "log10_rate_per_site_per_second_if_it_were_the_only_reaction": {"r²SCAN+rVV10": [-15.5, -13.2, -11.6], "rev-vdW-DF2": [-15.9, -13.5, -11.9], "optB88-vdW": [-14.1, -12.1, -10.7], "spread": [1.8, 1.4, 1.2]}}, {"equation": "SiH₂(NEt₂)₂ → C₈H₂₁N₂Si* + H*, by C–H scission", "note": "By r²SCAN+rVV10 at 150 °C its H could return within a second, so its rate holds only if that H is carried off.", "vibrations": "estimated", "over_its_transition_state_from_the_bound_molecule": {"log10_prefactor_per_second_at_250_C": 10.3, "log10_rate_constant_per_second": {"r²SCAN+rVV10": [-19.7, -14.0, -10.1], "rev-vdW-DF2": [-20.0, -14.2, -10.3], "optB88-vdW": [-21.6, -15.5, -11.4], "spread": [1.9, 1.5, 1.3]}}, "log10_rate_per_site_per_second_if_it_were_the_only_reaction": {"r²SCAN+rVV10": [-26.3, -22.2, -19.4], "rev-vdW-DF2": [-27.8, -23.4, -20.4], "optB88-vdW": [-26.6, -22.4, -19.5], "spread": [1.5, 1.2, 1.0]}}, {"equation": "[C₆H₅N]H* + SiH₂(NEt₂)₂ → [C₆H₅N]SiH₂(NEt₂)* + HNEt₂, where the inhibitor's group is in square brackets", "vibrations": "estimated", "over_its_transition_state_from_the_bound_molecule": {"log10_prefactor_per_second_at_250_C": 10.7, "arrhenius_activation_energy_eV_at_250_C": {"r²SCAN+rVV10": 1.63, "rev-vdW-DF2": 1.55, "optB88-vdW": 1.57}, "log10_rate_constant_per_second": {"r²SCAN+rVV10": [-8.7, -5.0, -2.5], "rev-vdW-DF2": [-7.8, -4.2, -1.8], "optB88-vdW": [-8.0, -4.5, -2.0], "spread": [0.9, 0.8, 0.7]}}, "log10_reverse_rate_constant_per_second": {"r²SCAN+rVV10": [-2.3, 0.4, 2.2], "rev-vdW-DF2": [-0.9, 1.5, 3.2], "optB88-vdW": [-1.5, 1.0, 2.8], "spread": [1.4, 1.1, 1.0]}, "desorption_of_its_by_product": "at once", "log10_chance_that_a_colliding_molecule_reacts_before_it_leaves": {"r²SCAN+rVV10": [-19.6, -17.4, -15.9], "rev-vdW-DF2": [-19.9, -17.7, -16.2], "optB88-vdW": [-17.3, -15.6, -14.4], "spread": [2.6, 2.1, 1.8]}, "log10_rate_per_site_per_second_if_it_were_the_only_reaction": {"r²SCAN+rVV10": [-15.3, -13.2, -11.7], "rev-vdW-DF2": [-15.6, -13.5, -11.9], "optB88-vdW": [-13.0, -11.3, -10.2], "spread": [2.6, 2.2, 1.7]}}]}}, "on_the_layer_with_one_molecule_missing": {"the_layer_alone": {"room_above_the_roomiest_site_Å": 3.7, "work_function_eV": 3.27, "dipole_e_Å": 1.34}, "binding": {"value": {"quantity": "adsorption energy of the whole precursor, which is negative where it binds", "eV": {"r²SCAN+rVV10": -3.0, "optB88-vdW": -2.61, "rev-vdW-DF2": -2.57}, "agreement": "The slab's 3 methods with dispersion agree on the sign, and span 0.43 eV, or 14% of r²SCAN+rVV10's value."}, "held_by": "bonding of its Si to the face's Mo, bonding of its H to the face's Mo and hydrogen bonding of its N to an inhibitor's H", "shortest_distances_Å": {"its H to the face's Mo": 1.83, "its Si to the face's Mo": 2.57}, "height_of_its_Si_above_the_undisturbed_layer's_highest_heavy_atom_Å": -0.2, "bader_charge_of_the_bound_molecule_e": -0.72}, "reactions": [{"sort": "scission of its Si–H bond", "equation": "SiH₂(NEt₂)₂ → SiH(NEt₂)₂* + H*", "outcome": "DFT converged a saddle, which in the learned potential leads from the whole precursor to the products. On the way in between the inhibitors, the potential found no hump that lay above both its own top of the reaction and a level 1.1 eV under the gas.", "values": [{"quantity": "energy of the saddle, from the layer and the gas apart", "eV": {"r²SCAN+rVV10": -2.79, "optB88-vdW": -2.42, "rev-vdW-DF2": -2.38}, "agreement": "The slab's 3 methods with dispersion agree on the sign, and span 0.41 eV, or 15% of r²SCAN+rVV10's value."}, {"quantity": "barrier, from the bound precursor to the saddle", "eV": {"r²SCAN+rVV10": 0.21, "optB88-vdW": 0.19, "rev-vdW-DF2": 0.19}, "agreement": "The slab's 3 methods with dispersion span 0.02 eV, or 10% of r²SCAN+rVV10's value."}, {"quantity": "reaction energy with all the products on the surface, from the layer and the gas apart", "eV": {"r²SCAN+rVV10": -3.04, "optB88-vdW": -2.7, "rev-vdW-DF2": -2.65}, "agreement": "The slab's 3 methods with dispersion agree on the sign, and span 0.39 eV, or 13% of r²SCAN+rVV10's value."}], "states": [{"state": "the reaction's top", "energy_eV": -2.79, "lengths_Å": {"Si128–H130": 2.15, "H130–Mo77": 3.09}, "height_of_its_Si_above_the_undisturbed_layer's_highest_heavy_atom_Å": -0.2, "bonded_neighbours_Å": {"Mo77": "10 Mo at 2.63 to 3.17, Si128 3.10", "Si128": "H129 1.67, N148 1.80, N133 1.81, Mo82 2.52, Mo78 2.63, Mo83 3.10, Mo77 3.10", "H130": "Mo82 1.76"}, "bader_charges_e": {"Mo77": 0.06, "Si128": 1.81, "H130": -0.38}, "work_function_eV": 3.05, "dipole_e_Å": 1.52}, {"state": "the products on the surface", "energy_eV": -3.04, "lengths_Å": {"Si128–H130": 3.47, "H130–Mo77": 2.03}, "height_of_its_Si_above_the_undisturbed_layer's_highest_heavy_atom_Å": -0.2, "bonded_neighbours_Å": {"Mo77": "H130 2.03, 10 Mo at 2.66 to 3.15, Si128 3.11", "Si128": "H129 1.66, N148 1.79, N133 1.82, Mo82 2.54, Mo78 2.66, Mo83 3.05, Mo77 3.11", "H130": "Mo76 1.86, Mo81 2.01, Mo77 2.03"}, "bader_charges_e": {"Mo77": 0.18, "Si128": 1.68, "H130": -0.48}, "work_function_eV": 3.12, "dipole_e_Å": 1.46}], "positions_Å": {"the reaction's top": "Mo77 -1.06 10.29 12.60; Mo78 -1.58 7.58 12.65; Mo82 -3.85 9.67 12.67; Mo83 -4.21 6.97 12.67; Si128 -2.71 8.74 14.72; H129 -1.49 7.63 14.51; H130 -3.70 10.57 14.18; C131 -3.94 5.63 17.32; C132 -3.05 6.46 16.40; N133 -3.65 7.68 15.84; C134 -4.51 8.44 16.74; C135 -5.99 8.10 16.64; H136 -4.23 6.19 18.21; H137 -4.85 5.27 16.83; H138 -3.38 4.75 17.65; H139 -2.13 6.68 16.96; H140 -2.75 5.84 15.54; H141 -4.16 8.37 17.78; H142 -4.41 9.50 16.48; H143 -6.22 7.09 16.98; H144 -6.30 8.19 15.60; H145 -6.59 8.79 17.25; C146 -3.04 11.59 17.15; C147 -2.02 11.24 16.06; N148 -1.79 9.82 15.81; C149 -1.15 9.15 16.94; C150 -0.01 9.91 17.61; H151 -2.85 11.04 18.08; H152 -4.06 11.39 16.84; H153 -2.97 12.66 17.38; H154 -2.30 11.71 15.12; H155 -1.07 11.70 16.35; H156 -1.89 8.90 17.72; H157 -0.76 8.19 16.58; H158 0.71 10.27 16.87; H159 -0.36 10.76 18.19; H160 0.53 9.23 18.28"}}, {"sort": "the reaction of a pose as DFT relaxed it", "equation": "SiH₂(NEt₂)₂ → its products* (Si–H parted)", "outcome": "A pose that the learned potential had reached from the gas, with springs keeping the precursor whole, reacted as DFT relaxed it. No barrier before that pose was searched for.", "values": [{"quantity": "reaction energy with all the products on the surface, from the layer and the gas apart", "eV": {"r²SCAN+rVV10": -2.49, "optB88-vdW": -2.22, "rev-vdW-DF2": -2.16}, "agreement": "The slab's 3 methods with dispersion agree on the sign, and span 0.33 eV, or 13% of r²SCAN+rVV10's value."}], "states": [{"state": "the products on the surface", "energy_eV": -2.49, "height_of_its_Si_above_the_undisturbed_layer's_highest_heavy_atom_Å": 0.1, "bonded_neighbours_Å": {"Si128": "H130 1.60, N148 1.77, N133 1.81, Mo82 2.54, Mo87 2.88"}, "bader_charges_e": {"Si128": 1.88}, "work_function_eV": 3.07, "dipole_e_Å": 1.5}]}], "not_searched": ["No further reaction was searched, since in the learned potential the precursor reacts freely with the face itself."], "rates": {"celsius": [150, 250, 350], "gas_pressure_Pa": 10, "log10_collisions_with_a_site_per_second": [4.3, 4.2, 4.2], "the_whole_molecule": {"vibrations": "estimated", "entropy_of_adsorption_J_per_mol_K_at_250_C_and_1_bar": -248, "desorption": {"log10_prefactor_per_second_at_250_C": 21.0, "arrhenius_activation_energy_eV_at_250_C": {"r²SCAN+rVV10": 2.93, "rev-vdW-DF2": 2.49, "optB88-vdW": 2.54}, "log10_rate_constant_per_second": {"r²SCAN+rVV10": [-13.9, -7.3, -2.7], "rev-vdW-DF2": [-8.8, -3.1, 0.8], "optB88-vdW": [-9.3, -3.5, 0.4], "spread": [5.1, 4.2, 3.5]}}, "log10_share_of_sites_taken_if_it_did_not_react": {"r²SCAN+rVV10": [0.0, 0.0, 0.0], "rev-vdW-DF2": [0.0, 0.0, 0.0], "optB88-vdW": [0.0, 0.0, 0.0], "spread": [0.0, 0.0, 0.0]}}, "reactions": [{"equation": "SiH₂(NEt₂)₂ → SiH(NEt₂)₂* + H*", "note": "By r²SCAN+rVV10 at 150 °C its H could return within a second, so its rate holds only if that H is carried off.", "vibrations": "estimated", "over_its_transition_state_from_the_bound_molecule": {"log10_prefactor_per_second_at_250_C": 12.6, "arrhenius_activation_energy_eV_at_250_C": {"r²SCAN+rVV10": 0.17, "rev-vdW-DF2": 0.15, "optB88-vdW": 0.16}, "log10_rate_constant_per_second": {"r²SCAN+rVV10": [10.6, 11.0, 11.2], "rev-vdW-DF2": [10.8, 11.2, 11.4], "optB88-vdW": [10.8, 11.1, 11.4], "spread": [0.2, 0.2, 0.2]}}, "log10_reverse_rate_constant_per_second": {"r²SCAN+rVV10": [10.4, 10.8, 11.2], "rev-vdW-DF2": [10.2, 10.7, 11.0], "optB88-vdW": [10.1, 10.6, 11.0], "spread": [0.3, 0.2, 0.2]}, "log10_chance_that_a_colliding_molecule_reacts_before_it_leaves": {"r²SCAN+rVV10": [0.0, 0.0, 0.0], "rev-vdW-DF2": [0.0, 0.0, 0.0], "optB88-vdW": [0.0, 0.0, 0.0], "spread": [0.0, 0.0, 0.0]}, "log10_rate_per_site_per_second_if_it_were_the_only_reaction": {"r²SCAN+rVV10": [4.3, 4.2, 4.2], "rev-vdW-DF2": [4.3, 4.2, 4.2], "optB88-vdW": [4.3, 4.2, 4.2], "spread": [0.0, 0.0, 0.0]}}, {"equation": "SiH₂(NEt₂)₂ → its products* (Si–H parted)", "note": "No barrier was found on the path to its product. By r²SCAN+rVV10 at 150 °C its product mostly falls back, so its rate rests on the assumed further step, and would be higher if that is quicker.", "vibrations": "estimated", "log10_rate_per_site_per_second_if_it_were_the_only_reaction": {"r²SCAN+rVV10": [-6.3, -5.2, -4.4], "rev-vdW-DF2": [-5.1, -4.1, -3.5], "optB88-vdW": [-4.9, -3.9, -3.3], "spread": [1.4, 1.3, 1.1]}}]}}, "run_times": ["annealing of the layer with the learned potential PET-MAD and D3(BJ), 2 runs (127 to 140 atoms): 355 to 423 s each on 16 vCPUs (AMD EPYC).", "search for the precursor's poses on the layer with the learned potential PET-MAD and D3(BJ), 2 runs (160 to 173 atoms): 891 to 987 s each on 16 vCPUs (Intel Xeon).", "search for the precursor's reaction in the layer with the learned potential PET-MAD and D3(BJ), 4 runs (160 to 173 atoms): 1,493 to 3,835 s each on 16 vCPUs (AMD EPYC, Intel Xeon).", "r²SCAN+rVV10 relaxation of a molecule in the DFT code, with the learned potential PET-MAD choosing the steps (33 atoms): 42 s on 16 vCPUs (AMD EPYC).", "r²SCAN+rVV10 single point of a molecule in the DFT code, with a search for lower electronic states (33 atoms): 33 s on 16 vCPUs (AMD EPYC).", "r²SCAN+rVV10 relaxation, with the learned potential PET-MAD choosing the steps, 14 runs (127 to 173 atoms): 79 to 1,847 s each on 16 vCPUs (AMD EPYC, Intel Xeon).", "anneals by molecular dynamics, and relaxations with a learned potential, and not DFT, 8 runs (160 to 173 atoms): 80 to 208 s each on one shared H100.", "r²SCAN+rVV10 single point, with a search for lower electronic states, 14 runs (127 to 173 atoms): 830 to 3,661 s each on 16 vCPUs (AMD EPYC, Intel Xeon).", "r²SCAN+rVV10 search for a saddle in the DFT code, with the learned potential PET-MAD choosing the steps, 7 runs (160 to 173 atoms): 391 to 975 s each on 16 vCPUs (AMD EPYC, Intel Xeon).", "r²SCAN+rVV10 relaxation, with the learned potential PET-MAD choosing the steps (173 atoms): 832 s on 32 vCPUs (Intel Xeon).", "r²SCAN+rVV10 single point, with a search for lower electronic states (173 atoms): 1,353 s on 32 vCPUs (Intel Xeon).", "r²SCAN+rVV10 relaxation of a molecule in the DFT code, with the learned potential PET-MAD choosing the steps (16 atoms): 25 s on 8 vCPUs (AMD EPYC).", "r²SCAN+rVV10 single point of a molecule in the DFT code, with a search for lower electronic states (16 atoms): 37 s on 8 vCPUs (AMD EPYC).", "rev-vdW-DF2 single point, with a search for lower electronic states, 13 runs (127 to 173 atoms): 532 to 3,832 s each on 16 vCPUs (AMD EPYC, Intel Xeon).", "optB88-vdW single point, with a search for lower electronic states, 13 runs (127 to 173 atoms): 495 to 3,657 s each on 16 vCPUs (AMD EPYC, Intel Xeon).", "rev-vdW-DF2 single point of a molecule in the DFT code, with a search for lower electronic states (33 atoms): 20 s on 16 vCPUs (AMD EPYC).", "optB88-vdW single point of a molecule in the DFT code, with a search for lower electronic states (33 atoms): 21 s on 16 vCPUs (AMD EPYC).", "rev-vdW-DF2 single point, with a search for lower electronic states (173 atoms): 1,055 s on 32 vCPUs (Intel Xeon).", "optB88-vdW single point, with a search for lower electronic states (173 atoms): 2,511 s on 32 vCPUs (Intel Xeon).", "rev-vdW-DF2 single point of a molecule in the DFT code, with a search for lower electronic states (16 atoms): 27 s on 8 vCPUs (AMD EPYC).", "optB88-vdW single point of a molecule in the DFT code, with a search for lower electronic states (16 atoms): 31 s on 8 vCPUs (AMD EPYC)."]}